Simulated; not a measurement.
{"formula": "Nb2Se9", "space_group": "P-1", "property": "surface energy and band edges", "of": {"face": "(1 0 -1)", "termination": "Se, with Se at 0.53 Å and Se at 0.84 Å beneath it as cut"}, "method": {"name": "r²SCAN+rVV10 on a slab, with HSE06 for the band edges that are marked so", "program": "dft", "known_error": "In our tests on ten faces, ionisation energies were on average 0.4 eV off in HSE06 and 0.8 in r²SCAN, and up to 1.1 and 1.7 too low (MgO), and seven faces' affinities 0.3 and 0.4 eV off on average, and up to 0.9 and 1.2; the surface energy is untested."}, "notes": ["Layers, chains or molecules can stay where the learned potential left them, with forces under the limit, so the outer atoms' moves are unsure.", "The cut breaks no bond between nearest neighbours.", "The slab is bare and stoichiometric. A learned potential (PET-OMat) chose its cut and starting positions, from which r²SCAN+rVV10 relaxed it, with its middle held. A reconstruction may have been missed."], "caution": "The crystal's structure or ground state is in some doubt; see the notes after the results.", "structure": {"cell": {"a": 8.213, "b": 8.351, "c": 8.464, "alpha": 98.83, "beta": 94.66, "gamma": 91.96}, "sites": [["Nb", "2i", 0.0838, 0.1375, 0.1023], ["Nb", "2i", 0.4109, 0.4022, 0.3626], ["Se", "2i", 0.0515, 0.5936, 0.7793], ["Se", "2i", 0.0759, 0.8405, 0.1747], ["Se", "2i", 0.1089, 0.2878, 0.4146], ["Se", "2i", 0.1666, 0.0258, 0.8104], ["Se", "2i", 0.2303, 0.4265, 0.0884], ["Se", "2i", 0.311, 0.6824, 0.5046], ["Se", "2i", 0.4046, 0.0954, 0.1913], ["Se", "2i", 0.4646, 0.3039, 0.6445], ["Se", "2i", 0.4734, 0.6889, 0.917]], "relaxed_in": "r²SCAN+rVV10", "starting_structure": "a calculated one from the Materials Project", "slab": {"atoms": 66, "thickness_A": 18.3, "surface_cell": {"a": 8.35, "b": 11.3, "gamma": 98.0}}}, "values": {"surface_energy_J_per_m2": 0.17, "ionisation_energy_eV": 4.9, "electron_affinity_eV": 4.0, "ionisation_energy_hse06_eV": 5.21, "electron_affinity_hse06_eV": 3.73, "gap_at_face_eV": 0.9, "tensile_surface_stress_averaged_over_directions_N_per_m": 0.1, "outer_atoms_move_out_from_slab_middle_A": {"Se": 0.01}}, "ground_state": {"method": "r²SCAN+rVV10", "program": "dft", "energy_above_hull_meV_per_atom": 0, "magnetic_order": "none"}, "notes_on_the_results": {"notes": ["The remaining notes are on the crystal's structure and ground state.", "At its size, the gap in r²SCAN+rVV10 is typically 20 to 40% too narrow, by our tests, and can be under half the real one."]}, "run_times": {"this_property": ["The learned potential PET-OMat, first guess at the structure, which DFT may not use (22 atoms): 12 s on 4 vCPUs (AMD EPYC).", "The learned potential PET-OMat, screening and relaxations of candidate slabs, 3 runs (at most 128 atoms): from 1.7 min (1 face) to 9.1 min (15 faces) on 16 vCPUs (AMD EPYC), summing to 13 min.", "r²SCAN+rVV10 relaxation in a fixed cell, 6 runs (cell with vacuum): from 42 s (66 atoms, 9 k-points, 2 steps) to 87 s (66 atoms, 6 k-points, 8 steps) on 16 vCPUs (AMD EPYC), summing to 5.8 min.", "r²SCAN+rVV10 single point, 12 runs: from 17 s (44 atoms, 4 k-points, cell with vacuum) to 55 s (66 atoms, 12 k-points, cell with vacuum) on 16 vCPUs (AMD EPYC), summing to 6.3 min.", "r²SCAN+rVV10 single point with band energies, 5 runs: from 11 s (22 atoms, 36 k-points, bands at 1 k-point) to 2.9 min (66 atoms, 12 k-points, bands at 17 k-points, cell with vacuum) on 16 vCPUs, summing to 7.0 min.", "HSE06 single point with band energies (22 atoms, 24 k-points, bands at 3 k-points): 52 s on 32 vCPUs (AMD EPYC).", "HSE06 single point, 3 runs (44 atoms, 4 k-points, cell with vacuum): 19 to 95 min each on 32 vCPUs (AMD EPYC), summing to 3.4 h.", "Together these used 116 vCPU-hours.", "These runs were for 3 cuts of its faces together."]}}